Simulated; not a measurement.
{"formula": "LaB6", "space_group": "Pm-3m", "property": "the elastic constants, and the bulk, shear and Young's moduli", "method": {"name": "small strains, starting from the crystal as relaxed in BEEF-vdW", "program": "VASP 6.6.1", "run_in": "BEEF-vdW", "as_run": ["VASP strained the relaxed crystal, in BEEF-vdW."], "in_general": "The cell is strained slightly along each independent direction, its atoms are relaxed, and the elastic constants are read from the stresses, in the ground state's own method and magnetic order. The moduli are Hill's means for a dense polycrystal at 0 K. They say how a perfect crystal gives at first, and nothing of when it yields or breaks. Our DFT code, VASP or ABINIT gives the forces and stresses, and our own scripts fit the constants to them. Outside our DFT code they also relax the atoms, and they correct VASP's stress for its cutoff."}, "notes": ["VASP strained the relaxed crystal, in BEEF-vdW."], "values": {"bulk_modulus_in_GPa": 173, "shear_modulus_in_GPa": 131, "Young's_modulus_in_GPa": 314}, "structure": {"cell": {"a": 4.158}, "sites": [["La", "1a", 0, 0, 0], ["B", "6f", 0.1995, 0.5, 0.5]], "relaxed_in": "BEEF-vdW", "starting_structure": "a measured one from the Crystallography Open Database"}, "notes_on_the_results": {"notes": ["Elastic constants in GPa (atoms relaxed under strains of about 2%): C₁₁ = 469, C₁₂ = 25.9, C₄₄ = 90.6.", "A polycrystal, by Hill's mean: bulk modulus 173 GPa, shear modulus 131 GPa, Young's modulus 314 GPa, Poisson's ratio 0.20."]}, "run_times": {"this_calculation": ["The learned potential PET-OMat, finite-difference Hessian to precondition DFT's relaxation, 2 runs (7 atoms): 12 to 13 s each on 4 vCPUs (AMD EPYC).", "VASP, BEEF-vdW relaxation in a fixed cell for the elastic constants, 2 runs (7 atoms, 16×16×16 k-mesh, 3 steps): 4.5 to 5.3 min each on 16 vCPUs.", "Together these used 2.6 vCPU-hours."]}}